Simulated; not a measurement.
{"formula": "Hf4GeC2", "space_group": "Cmcm", "property": "plasma frequency and Fermi velocity", "method": {"name": "r²SCAN", "program": "The DFT code and BoltzTraP2 26.3.1", "known_error": "In our tests on 28 metals, its plasma frequencies missed the measured ones by 13% in the median and were mostly too high, most of all in the magnets Fe and FeSn, at 1.7 and 2.6 times the measured."}, "notes": ["BoltzTraP2 interpolated the bands from 1188 irreducible k-points. The sums over the Fermi surface are at 300 K, without spin–orbit coupling. The plasma frequency is Drude's, unscreened. All electrons are taken to have one mean free path λ, which isn't calculated. Correlations that make electrons heavier are left out."], "structure": {"cell": {"a": 3.397, "b": 11.133, "c": 11.566}, "sites": [["Hf", "4a", 0, 0, 0], ["Hf", "4c", 0, 0.4245, 0.25], ["Hf", "8f", 0, 0.2628, 0.6081], ["Ge", "4c", 0, 0.1082, 0.25], ["C", "8f", 0, 0.3643, 0.061]], "relaxed_in": "r²SCAN", "starting_structure": "a calculated one from the Alexandria database"}, "values": {"plasma_frequency_eV": 3.49, "rms_fermi_velocity_1e5_m_per_s": 4.72, "resistivity_times_mean_free_path_1e-16_ohm_m2": 19.6, "lowest_plasma_frequency_eV": 2.8, "highest_plasma_frequency_eV": 4.24, "resistivity_times_mean_free_path_along_best_axis_1e-16_ohm_m2": 13.4, "resistivity_times_mean_free_path_along_worst_axis_1e-16_ohm_m2": 30.6}, "ground_state": {"method": "r²SCAN", "program": "dft", "energy_above_hull_meV_per_atom": 43, "magnetic_order": "none"}, "notes_on_the_results": {"notes": ["The plasma frequency is 4.24 eV along a, 3.29 along b and 2.80 along c, with a root mean square of 3.49. On their own k-mesh, these sums have 0.33 states per eV and atom at the Fermi level.", "The resistivity times λ is 13.4 × 10⁻¹⁶ Ω m² along a, 21.7 along b and 30.6 along c, with a harmonic mean of 19.6."]}, "run_times": {"this_property": ["r²SCAN single point with band energies, 7 runs (14 atoms, 192 k-points): from 12 s (bands at 68 k-points) to 75 s (bands at 1,188 k-points) on 16 vCPUs, summing to 5.1 min.", "BoltzTraP2, band interpolation and Boltzmann transport, 4 runs (14 atoms): from 3 s (6 bands, 68 irreducible k-points) to 8 s (7 bands, 1,188 irreducible k-points) on 4 vCPUs (AMD EPYC), summing to 19 s.", "Together these used 83 vCPU-minutes."]}}